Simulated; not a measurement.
{"formula": "MgPtF6", "space_group": "R-3", "property": "refractive index and optical absorption", "method": {"name": "r²SCAN by independent particles, moved to HSE06's gap, without excitons, local fields, phonons or spin–orbit coupling", "program": "dft", "known_error": "In our tests on 54 crystals with direct gaps over 1.2 eV, it missed the refractive index measured below the gap by 3% on average, while Abbe numbers were about a quarter too high, and absorption near the edge was often only half the measured."}, "notes": ["If p, d or f levels of Pt form a band edge, spin–orbit coupling mixes them, which can brighten a weak or forbidden transition, though not one that parity forbids.", "If this gap lies between the filled and the empty d levels of Pt, excitations within that shell can absorb light far below it.", "The onsets share the error of HSE06's gap. We have no test on such crystals, and in our tests on nine compounds of Pd, Pt or Ir without moments, none an oxide, fluoride or chloride, HSE06 missed the measured gap by 0.3 eV on average, either way.", "Coordinates of k are in the reciprocal axes of the conventional cell.", "The remaining notes are on the crystal's structure and ground state.", "In our tests on compounds of Rh, Ir, Pd, Pt or Au with oxygen or a halogen, the gap in r²SCAN was typically 30 to 50% narrower than HSE06's, which may itself be too wide.", "With spin–orbit coupling a gap in r²SCAN is usually too narrow, so it needn't be nearer the real one than the gap without."], "caution": "Some of these results are doubtful; see the notes after them.", "values": {"refractive_index_at_long_wavelengths": 1.63, "electronic_permittivity": 2.65, "refractive_index_at_589_nm": 1.65, "refractive_index_at_589_nm_by_polarisation": {"across c": 1.64, "along c": 1.66}, "birefringence_at_long_wavelengths": 0.012, "birefringence_at_589_nm": 0.014, "abbe_number": 44, "onset_of_direct_absorption_at_1_per_μm_eV": 4.86, "onset_above_band_gap_eV": 0.13, "onset_of_direct_absorption_at_10_per_μm_eV": 5.04, "direct_absorption_at_589_nm_per_μm": 0, "efficiency_of_an_ideal_solar_cell_0.5_μm_thick_by_direct_absorption_percent": 0.0}, "structure": {"cell": {"a": 4.985, "c": 13.666}, "sites": [["Mg", "3a", 0, 0, 0], ["Pt", "3b", 0, 0, 0.5], ["F", "18f", 0.0056, 0.3627, 0.2494]], "relaxed_in": "r²SCAN", "starting_structure": "a calculated one, made by putting other elements into a structure from the Materials Project or the Crystallography Open Database and relaxing it with the learned potential PET-OMat"}, "ground_state": {"method": "r²SCAN", "program": "dft", "energy_above_hull_meV_per_atom": 0, "magnetic_order": "none"}, "notes_on_the_results": {"notes": ["Every transition is moved up by 1.69 eV, which makes the least direct gap 4.73 eV, as in HSE06. That is also its band gap.", "The transition across r²SCAN's least direct gap, at the zone-boundary point k = (0, 0.5, 1), is forbidden or nearly so: its Kane energy 2|p|²/m is under 0.01 eV. No transition at that point up to 3.0 eV higher has a mean Kane energy of 1 eV.", "The polarisations' onsets lie close together: their spread, from where one reaches 1 per μm to where all do, is 0.08 eV.", "Up to 12 eV, the mean ε₂, smoothed, has peaks of 0.88 at 5.2 eV, 3.4 at 7.6 eV and 9.4 at 9.2 eV.", "Spin–orbit coupling, which is left out, narrows the least direct gap by 0.11 eV, and may move the onsets by as much."]}, "run_times": {"this_property": ["HSE06 single point (8 atoms, 4×4×4 k-mesh): 5 s on 16 vCPUs (AMD EPYC).", "r²SCAN single point with independent-particle optics, 2 runs (8 atoms, 196 k-points): 6 s (1 k-point for the optics, 18 empty bands) and 2.1 min (28 empty bands) on 4 vCPUs (AMD EPYC).", "Together these used 10 vCPU-minutes."]}}